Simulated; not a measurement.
{"formula": "Rb3NbTe3Se", "space_group": "R3m", "property": "band gap under pressure", "method": {"name": "r²SCAN+rVV10, from cells of slightly less and more volume with the shape and atoms relaxed, at 0 K", "program": "dft", "known_error": "In our tests of r²SCAN on nine mostly stiff crystals without moments, the gap's dE/d ln V was on average 1.0 eV from the measured one and its dE/dP 7 meV per GPa, though a soft crystal's error per GPa can be many times that."}, "notes": ["The slopes leave out spin–orbit coupling, which can change them.", "The remaining notes are on the crystal's structure and ground state.", "The gap in r²SCAN+rVV10 is typically 20 to 30% too narrow, by our tests.", "With spin–orbit coupling a gap in r²SCAN+rVV10 is usually too narrow, so it needn't be nearer the real one than the gap without."], "caution": "Some of these results are doubtful; see the notes after them.", "structure": {"cell": {"a": 12.4, "c": 7.259}, "sites": [["Rb", "9b", 0.1542, 0.8458, 0], ["Nb", "3a", 0, 0, 0.6261], ["Te", "9b", 0.117, 0.883, 0.5126], ["Se", "3a", 0, 0, 0.9527]], "relaxed_in": "r²SCAN+rVV10", "starting_structure": "a calculated one from the Open Quantum Materials Database"}, "values": {"gap_slope_with_pressure_meV_per_GPa": -62.6, "gap_slope_with_log_volume_eV": 0.89, "least_direct_gap_slope_with_log_volume_eV": 0.89, "hydrostatic_bulk_modulus_GPa": 14.2}, "ground_state": {"method": "r²SCAN+rVV10", "program": "dft", "energy_above_hull_meV_per_atom": 34, "band_gap_eV": 1.42, "band_gap_with_spin_orbit_eV": 1.32, "magnetic_order": "none"}, "notes_on_the_results": {"notes": ["With 2% less and more volume (steps of 0.02 in ln V), and the shape and atoms relaxed, the pressure changes by +0.30 and −0.27 GPa, which is a bulk modulus of 14.2 GPa. Each 1% of volume changes a by 0.38% and c by 0.25%.", "The r²SCAN+rVV10 gap changes by −18 meV when squeezed and by +17 meV when stretched, so dE/d ln V is 0.89 eV and dE/dP is −62.6 meV per GPa.", "The gap stays direct, so the least direct gap has nearly the same slope.", "In this method a strain lowers the structure's energy, so it is mechanically unstable, and these results are for it with its symmetry kept.", "A slope of under 1 eV in the volume is within the method's error, so even its sign is unsure."]}, "run_times": {"this_property": ["r²SCAN+rVV10 relaxation in a fixed cell, 5 runs (8 atoms, 5×5×5 k-mesh): from 8 s (2 steps) to 27 s (5 steps) on 16 vCPUs, summing to 76 s.", "r²SCAN+rVV10 single point with band energies, 3 runs (8 atoms, 28 k-points, bands at 14 k-points): 22 s each on 4 vCPUs (Intel Xeon), summing to 66 s.", "Together these used 25 vCPU-minutes."]}}